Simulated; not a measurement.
{"formula": "Ba2TeSe5", "space_group": "Cm", "property": "surface energy and band edges", "of": {"face": "(0 0 1)", "terminations": ["Se, with Ba at 1.40 Å beneath it as cut", "BaSe2, with Te at 1.61 Å beneath it as cut"]}, "method": {"name": "r²SCAN+rVV10 on a slab, with HSE06 for the band edges that are marked so", "program": "dft", "known_error": "In our tests on ten faces, ionisation energies were on average 0.4 eV off in HSE06 and 0.8 in r²SCAN, and up to 1.1 and 1.7 too low (MgO), and seven faces' affinities 0.3 and 0.4 eV off on average, and up to 0.9 and 1.2; the surface energy is untested."}, "notes": ["The slab's two sides differ, so its energy and stress are their means, and any pair of numbers is in the order of the terminations.", "The slab is bare and stoichiometric. A learned potential (PET-OMat) chose its cut and starting positions, from which r²SCAN+rVV10 relaxed it, with its middle held. A reconstruction may have been missed.", "The values leave out spin–orbit coupling.", "The remaining notes are on the crystal's structure and ground state.", "Without spin–orbit coupling, a narrow gap in r²SCAN+rVV10 of a compound of Sb, Te, Hg or Tl can be too wide as well as too narrow."], "structure": {"cell": {"a": 11.495, "b": 7.514, "c": 7.654, "beta": 131.79}, "sites": [["Ba", "2a", 0, 0, 0], ["Ba", "2a", 0.5001, 0, 0.4848], ["Te", "2a", 0.1786, 0, 0.7179], ["Se", "2a", 0.6748, 0, 0.2388], ["Se", "4b", 0.2477, 0.257, 0.9993], ["Se", "4b", 0.2557, 0.2514, 0.5007]], "relaxed_in": "r²SCAN+rVV10", "starting_structure": "a calculated one from the Alexandria database", "slab": {"atoms": 32, "thickness_A": 22.8, "surface_cell": {"a": 6.87, "b": 6.87, "gamma": 113.7}}}, "values": {"mean_surface_energy_J_per_m2": 0.37, "ionisation_energy_eV": [4.43, 4.5], "electron_affinity_eV": [3.78, 3.85], "ionisation_energy_hse06_eV": [4.62, 4.65], "electron_affinity_hse06_eV": [3.62, 3.65], "mean_tensile_surface_stress_averaged_over_directions_N_per_m": 0.5, "outer_atoms_move_out_from_slab_middle_A": [{"Se": 0.11}, {"Se": 0.09, "Ba": -0.18}]}, "ground_state": {"method": "r²SCAN+rVV10", "program": "dft", "energy_above_hull_meV_per_atom": 30, "magnetic_order": "none"}, "notes_on_the_results": {"notes": ["The cut breaks 9.3 Ba–Se (3.40 to 3.45 Å) bonds per nm², besides 4.6 Se–Se (3.07 Å) contacts, for the two new faces together.", "Another cut of this face gives 0.39 J/m², as the mean of its two sides."]}, "run_times": {"this_property": ["The learned potential PET-OMat, first guess at the structure, which DFT may not use (8 atoms): 9 s on 4 vCPUs (Intel Xeon).", "The learned potential PET-OMat, screening and relaxations of candidate slabs, 4 runs (at most 128 atoms): from 54 s (1 face) to 3.4 min (12 faces) on 16 vCPUs (AMD EPYC), summing to 6.4 min.", "r²SCAN+rVV10 single point, 26 runs: from 13 s (24 atoms, 9 k-points, cell with vacuum) to 3.1 min (32 atoms, 64 k-points, cell with vacuum) on 16 vCPUs, summing to 27 min.", "r²SCAN+rVV10 single point, 6 runs: from 17 s (8 atoms, 150 k-points) to 27 s (8 atoms, 175 k-points) on 4 vCPUs (AMD EPYC), summing to 2.2 min.", "r²SCAN+rVV10 relaxation in a fixed cell, 12 runs (cell with vacuum): from 34 s (24 atoms, 16 k-points, 6 steps) to 3.5 min (32 atoms, 36 k-points, 5 steps) on 16 vCPUs, summing to 16 min.", "r²SCAN+rVV10 single point with band energies, 4 runs (32 atoms, cell with vacuum): from 50 s (25 k-points, bands at 13 k-points) to 1.9 min (64 k-points, bands at 20 k-points) on 16 vCPUs, summing to 5.0 min.", "r²SCAN+rVV10 single point with band energies, 2 runs (8 atoms, bands at 1 k-point): 8 s (4×4×4 k-mesh) and 13 s (100 k-points) on 4 vCPUs (AMD EPYC).", "HSE06 single point with band energies (8 atoms, 4×4×4 k-mesh, bands at 1 k-point): 40 s on 16 vCPUs (AMD EPYC).", "HSE06 single point, 4 runs (24 atoms, 9 k-points, cell with vacuum): 86 s to 1.8 min each on 16 vCPUs, summing to 6.6 min.", "Together these used 17 vCPU-hours.", "These runs were for 8 cuts of its faces together."]}}